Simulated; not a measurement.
{"material": "amorphous Hf₇₁Y₁₉Si₁₀ oxide", "family": "amorphous high-κ oxides", "design": {"base": "Hf", "second": "Y", "second_percent": 19, "third": "Si", "third_percent": 10, "fourth": null, "fourth_percent": 0, "nitrogen": 0}, "nominal_atomic_percent": {"Hf": 24.44, "O": 65.58, "Si": 3.44, "Y": 6.54}, "method": "One cell of this glass, which learned potentials quenched from the melt and DFT then relaxed. One cell's values scatter about the glass's. Springs kept the hot anions from pairing. So fast a quench leaves more disorder than a real glass has, and the composition may really crystallise or unmix. VASP then calculated the cells in r²SCAN+rVV10 at one k-point, without spin. A cell counts as relaxed if no force is over 0.15 eV/Å. A learned potential proposes how the ions follow a strain or a field, and directions in which it slides are pinned. That can leave one cell's modulus a fifth too high. The moduli are Voigt's averages, an upper bound. Neighbours are counted within 1.32 times the cation's usual distance to its three nearest anions, and their means are over the cations. The mean bond length averages each kind of bond's median. The formation energy is from the elements' crystals and molecules, whose runs had their own cutoff and k-meshes, with no correction. The electrons' responses are plain r²SCAN's. The spectrum is of independent electrons on a finer mesh, with the empty bands raised by HSE06's shift. Tauc's line is fitted where α is 30,000 to 200,000 per cm, and no gap is given where it ends well below the cells' lowest transitions. The index is at 633 nm, from ε∞ in a finite field, with that spectrum's dispersion.", "check_against_measurements": {"summary": "Against measurements on dense films and bulk glasses of oxides and oxynitrides, this method's mean error, and its root-mean-square error in a change, were: density 1% low and 5% (45 cases); Young's modulus 18% low and 21% (29 cases); index 1% high and 3% (34 cases); dielectric constant κ 3% low and 37% (76 cases); Tauc gap 13% low and 23% (31 cases, and 1 with no value). Over amorphous materials of all sorts, they were 1% high and 2% for 50 bond lengths, and 1% high and 13% for 53 coordination numbers. No formation energy or thermal conductivity was compared.", "properties": {"density": {"bar": "met", "least_change_taken_as_resolved": "12%"}, "Young's modulus": {"bar": "missed, with an error in a change of 21% (23% among films), against a bar of 11% and 64% for predicting no change", "least_change_taken_as_resolved": "26%"}, "refractive index": {"bar": "missed, with an error in a change of 4.1% among films, against a bar of 3.5% and 19% for predicting no change", "least_change_taken_as_resolved": "7%"}, "dielectric constant κ": {"bar": "missed, with an error in a change of 37% (45% among films), against a bar of 15% and 90% for predicting no change", "least_change_taken_as_resolved": "57%"}, "Tauc gap": {"bar": "missed, with an error in a change of 23%, against a bar of 9% and 39% for predicting no change", "least_change_taken_as_resolved": "26%"}, "mean bond length": {"bar": "missed, with an error in a change of 2.7% among films, against a bar of 2% and 22% for predicting no change", "least_change_taken_as_resolved": "4%"}, "mean coordination number": {"bar": "missed, with an error in a change of 13% (15% among films), against a bar of 10% and 69% for predicting no change", "least_change_taken_as_resolved": "17%"}}}, "atoms_in_the_cell": {"Hf": 24, "O": 66, "Si": 3, "Y": 8}, "density_g_per_cm3": 8.103, "youngs_modulus_gpa": 141.468, "mean_coordination": 6.314, "mean_bond_length_angstrom": 2.134, "formation_energy_ev_per_atom": -3.706, "static_dielectric_constant": 17.521, "refractive_index": 2.038, "tauc_gap_ev": 5.625, "bulk_modulus_gpa": 117.396, "shear_modulus_gpa": 54.446, "electronic_dielectric_constant": 4.04, "hse06_gap_between_levels_at_gamma_ev": 5.584, "failures": [], "structure_from_the_learned_potential": {"cubic_cell_side_angstrom": 10.82, "positions_angstrom": {"Hf": [[5.403, 7.925, 6.041], [8.803, 8.057, 1.549], [7.764, 0.48, 8.949], [2.635, 0.278, 8.714], [9.451, 3.766, 5.693], [9.611, 7.173, 9.239], [4.172, 5.324, 9.314], [2.46, 9.146, 5.136], [9.837, 4.274, 2.32], [9.005, 3.302, 9.768], [0.885, 7.464, 1.916], [1.418, 1.272, 6.022], [3.106, 2.246, 3.459], [3.59, 5.489, 2.122], [6.663, 2.572, 3.253], [10.063, 9.846, 7.226], [3.33, 8.587, 10.801], [1.288, 4.13, 8.344], [8.772, 0.44, 4.999], [4.47, 3.992, 6.059], [1.516, 5.12, 4.861], [5.613, 8.421, 2.777], [1.792, 2.725, 0.429], [7.398, 5.421, 7.651]], "O": [[7.319, 6.857, 2.282], [10.025, 6.107, 1.6], [6.128, 3.636, 5.047], [3.433, 7.903, 6.377], [2.511, 0.224, 3.973], [5.666, 5.878, 6.374], [4.931, 1.681, 2.82], [2.52, 1.072, 1.774], [1.533, 2.855, 4.661], [5.887, 1.188, 7.863], [3.026, 3.555, 1.898], [8.497, 3.888, 0.817], [8.694, 5.311, 9.358], [9.235, 0.607, 3.096], [2.095, 2.303, 7.629], [5.176, 3.757, 8.089], [4.35, 1.98, 9.914], [0.344, 4.424, 6.533], [2.612, 4.128, 9.933], [9.167, 10.076, 0.956], [4.727, 6.69, 3.254], [7.312, 9.561, 2.412], [0.341, 3.035, 1.703], [5.266, 8.04, 0.658], [0.552, 5.998, 8.925], [6.969, 2.496, 9.667], [0.61, 0.278, 7.93], [8.546, 3.426, 3.778], [1.239, 7.064, 5.435], [1.681, 5.832, 2.943], [0.168, 3.352, 9.821], [10.554, 8.03, 0.158], [9.058, 9.358, 5.454], [10.149, 8.142, 3.1], [2.102, 8.748, 3.212], [6.725, 7.826, 4.554], [4.648, 9.325, 4.607], [10.497, 7.891, 7.416], [8.515, 3.589, 7.524], [10.396, 5.06, 4.219], [7.209, 1.274, 1.627], [6.917, 1.003, 4.704], [3.951, 2.124, 5.473], [2.612, 6.894, 0.921], [8.368, 5.586, 5.759], [9.291, 1.289, 9.875], [2.935, 5.129, 7.372], [6.167, 4.315, 2.425], [10.172, 1.777, 5.667], [4.073, 9.811, 1.925], [9.169, 9.512, 9.032], [3.749, 7.277, 9.213], [1.667, 9.545, 1.077], [1.848, 9.19, 9.199], [4.681, 5.197, 0.412], [0.74, 10.05, 5.651], [1.601, 1.048, 10.227], [4.08, 10.207, 9.88], [5.9, 9.273, 7.328], [6.112, 5.922, 9.216], [6.67, 10.336, 10.248], [7.941, 7.29, 7.877], [3.045, 10.708, 6.682], [3.497, 4.602, 4.395], [7.986, 7.478, 10.604], [8.469, 0.357, 7.094]], "Si": [[8.225, 0.066, 1.977], [2.509, 10.273, 2.389], [5.531, 2.374, 8.894]], "Y": [[6.292, 8.32, 9.406], [6.889, 5.512, 0.553], [5.154, 0.632, 0.7], [5.209, 0.329, 5.958], [1.868, 7.352, 7.809], [6.689, 5.645, 4.135], [0.006, 10.326, 10.379], [9.806, 7.339, 5.176]]}}, "structure_relaxed_by_dft": {"cubic_cell_side_angstrom": 10.793, "positions_angstrom": {"Hf": [[5.423, 7.913, 6.035], [8.773, 8.043, 1.545], [7.737, 0.454, 8.909], [2.658, 0.291, 8.694], [9.436, 3.756, 5.681], [9.58, 7.159, 9.219], [4.158, 5.312, 9.284], [2.458, 9.097, 5.129], [9.812, 4.261, 2.316], [8.966, 3.281, 9.747], [0.879, 7.435, 1.902], [1.432, 1.263, 6.011], [3.086, 2.247, 3.449], [3.606, 5.464, 2.13], [6.641, 2.57, 3.237], [10.041, 9.816, 7.197], [3.301, 8.572, 10.783], [1.275, 4.13, 8.328], [8.764, 0.444, 4.974], [4.447, 3.984, 6.045], [1.52, 5.114, 4.84], [5.605, 8.4, 2.768], [1.794, 2.718, 0.42], [7.38, 5.4, 7.627]], "O": [[7.28, 6.853, 2.276], [9.981, 6.096, 1.593], [6.1, 3.612, 5.03], [3.456, 7.887, 6.387], [2.497, 0.226, 3.98], [5.644, 5.854, 6.352], [4.913, 1.658, 2.844], [2.504, 1.069, 1.778], [1.528, 2.878, 4.661], [5.875, 1.175, 7.834], [3.035, 3.539, 1.873], [8.47, 3.871, 0.825], [8.68, 5.294, 9.33], [9.229, 0.638, 3.068], [2.095, 2.301, 7.618], [5.15, 3.738, 8.062], [4.304, 1.946, 9.864], [0.334, 4.447, 6.523], [2.606, 4.117, 9.905], [9.148, 10.048, 0.942], [4.706, 6.688, 3.279], [7.298, 9.557, 2.416], [0.356, 3.031, 1.716], [5.26, 8.015, 0.669], [0.56, 5.988, 8.921], [6.93, 2.495, 9.657], [0.624, 0.268, 7.915], [8.512, 3.432, 3.768], [1.258, 7.072, 5.414], [1.673, 5.797, 2.923], [0.162, 3.338, 9.798], [10.532, 8.004, 0.148], [9.044, 9.337, 5.423], [10.126, 8.121, 3.09], [2.098, 8.718, 3.204], [6.746, 7.808, 4.55], [4.649, 9.293, 4.598], [10.468, 7.862, 7.396], [8.495, 3.563, 7.511], [10.367, 5.054, 4.21], [7.191, 1.288, 1.608], [6.911, 1.01, 4.68], [3.908, 2.116, 5.476], [2.62, 6.88, 0.934], [8.34, 5.559, 5.745], [9.265, 1.277, 9.831], [2.926, 5.125, 7.347], [6.088, 4.314, 2.419], [10.162, 1.781, 5.645], [4.054, 9.782, 1.921], [9.122, 9.478, 8.998], [3.748, 7.264, 9.202], [1.645, 9.523, 1.082], [1.852, 9.169, 9.199], [4.664, 5.196, 0.403], [0.743, 10.014, 5.647], [1.609, 1.037, 10.202], [4.101, 10.163, 9.852], [5.909, 9.273, 7.323], [6.097, 5.894, 9.186], [6.662, 10.31, 10.245], [7.908, 7.272, 7.842], [3.043, 10.673, 6.667], [3.493, 4.579, 4.359], [7.963, 7.453, 10.576], [8.463, 0.369, 7.057]], "Si": [[8.213, 0.079, 1.957], [2.49, 10.245, 2.396], [5.505, 2.359, 8.865]], "Y": [[6.246, 8.3, 9.399], [6.865, 5.497, 0.545], [5.14, 0.62, 0.703], [5.196, 0.334, 5.916], [1.873, 7.344, 7.794], [6.669, 5.63, 4.127], [0.015, 10.299, 10.334], [9.768, 7.315, 5.158]]}}, "run_times": ["melt and quench on the learned potential PET-MAD-S 1.6 (with VASP's single points, to correct its pressure), 6 runs (96 to 102 atoms): 4,410 to 7,072 s each on 4 vCPUs (AMD EPYC).", "r²SCAN+rVV10 relaxation in VASP, 6 runs (96 to 102 atoms): 265 to 920 s each on 16 vCPUs (AMD EPYC, Intel Xeon).", "r²SCAN response to a field in VASP, 4 runs (96 to 102 atoms): 950 to 1,262 s each on 16 vCPUs (AMD EPYC, Intel Xeon).", "r²SCAN+rVV10 force constants in VASP, 4 runs (96 to 102 atoms): 527 to 805 s each on 16 vCPUs (AMD EPYC, Intel Xeon).", "r²SCAN+rVV10 elastic constants in VASP, 6 runs (96 to 102 atoms): 937 to 3,769 s each on 16 vCPUs (AMD EPYC, Intel Xeon).", "HSE06 levels in VASP, 4 runs (96 to 102 atoms): 276 to 357 s each on 16 vCPUs (AMD EPYC).", "r²SCAN optical spectrum in VASP, 4 runs (96 to 102 atoms): 806 to 1,593 s each on 16 vCPUs (AMD EPYC)."]}